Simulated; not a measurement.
{"formula": "Y2AtCl2", "space_group": "C2/m", "property": "relaxed structure and formation energy", "method": {"name": "r²SCAN+rVV10", "program": "our DFT code", "known_error": "On compounds with a large volume per atom in our tests, it missed measured formation enthalpies by 0.06 eV per atom and volumes by 1.7% on average."}, "notes": ["A learned potential took the relaxation's first steps, and DFT finished it. No distortion of lower symmetry was looked for, except any that an order of spins or orbitals brings, so the crystal may be unstable against one.", "The values with spin–orbit coupling rest on a further run, with no atom moved. All the others leave it out. In our tests on six compounds, our DFT code and VASP differed by 0.01 eV per atom on average in the coupling's effect on the formation energy.", "The hull is built from a list of measured and predicted phases of these elements, in the same method. Most of those were relaxed by a learned potential and then loosely by DFT, which in a few left the potential's cell as it was.", "A label such as Y1 counts that element's sites, in the structure's order.", "Our list of phases has no other structure of this formula, so none was compared.", "Nearly all the compounds of At from which the hull is built are copies of like elements' compounds, so a missing competing phase is likelier than usual.", "Spin–orbit coupling, left out unless a result names it, is strong in At. In our r²SCAN tests it raised four astatides' formation energies by 0.2 eV per At atom, lowered KAtF₄'s by as much, and narrowed the astatides' gaps by up to 0.9 eV.", "Astatine has no stable isotope, so this crystal is radioactive."], "caution": "Some of these results are doubtful; see the notes after them.", "structure": {"cell": {"a": 15.249, "b": 3.968, "c": 10.769, "beta": 116.59}, "sites": [["Y", "4i", 0.0917, 0, 0.4567], ["Y", "4i", 0.3718, 0, 0.2291], ["At", "4i", 0.1376, 0, 0.0158], ["Cl", "4i", 0.2747, 0, 0.3907], ["Cl", "4i", 0.4406, 0, 0.7345]], "relaxed_in": "r²SCAN+rVV10", "before_relaxation": {"source": "a guess, made by putting other elements into another crystal's structure, with its cell estimated from like compounds, by learned potentials and a fit to DFT's volumes", "space_group": "C2/m", "cell": {"a": 15.521, "b": 3.999, "c": 10.834, "beta": 117.41}, "sites": [["Y", "4i", 0.0891, 0, 0.4577], ["Y", "4i", 0.3718, 0, 0.2312], ["At", "4i", 0.1373, 0, 0.0155], ["Cl", "4i", 0.2789, 0, 0.3924], ["Cl", "4i", 0.4427, 0, 0.7324]]}}, "values": {"formation_energy_eV_per_atom": -1.854, "energy_above_hull_meV_per_atom": 4, "band_gap_eV": 0.82, "gap_is_direct": false, "least_direct_gap_eV": 0.94, "density_g_per_cm3": 5.23, "volume_Å3_per_atom": 29.13, "magnetic_order": "none", "formation_energy_with_spin_orbit_eV_per_atom": -1.812, "band_gap_with_spin_orbit_eV": 0.8, "least_direct_gap_with_spin_orbit_eV": 0.93, "dimensions_of_bonding": 3, "is_polar": false, "nearest_neighbours_Å": {"Y–Cl": 2.71, "Y–At": 3.25}, "neighbours": {"Y1": "5 Cl (2 at 2.74, 2 at 2.79 and 1 at 3.17 Å) and 1 Y at 3.32 Å", "Y2": "2 Cl at 2.71 and 2.74 Å (138° apart) and 3 At (2 at 3.25 and 1 at 3.27 Å)", "At": "3 Y (2 at 3.25 and 1 at 3.27 Å)", "Cl1": "4 Y (1 at 2.74, 2 at 2.79 and 1 at 3.17 Å)", "Cl2": "3 Y (1 at 2.71 and 2 at 2.74 Å)"}, "lowest_mixture_of_other_formulas": [{"formula": "Y2Cl3", "space_group": "C2/m", "share_of_atoms": 0.667, "formation_energy_eV_per_atom": -2.239, "structure_is_from": "the Materials Project"}, {"formula": "YAt2", "space_group": "R3m", "share_of_atoms": 0.3, "formation_energy_eV_per_atom": -1.217, "structure_is_by_analogy": true}, {"formula": "Y", "share_of_atoms": 0.033}], "energy_above_that_mixture_meV_per_atom": 4}, "notes_on_the_results": {"notes": ["Through its 5 Cl, Y1 shares edges with 4 Y, and corners with 5 Y (Y–Cl–Y 85 to 157°). Through its 2 Cl, Y2 shares corners with 5 Y (Y–Cl–Y 85 to 157°). That count leaves out At.", "The strongest bonds, judged by their lengths, form a three-dimensional network, which would be layers without the Y–Cl bonds of 3.17 Å or more.", "The formation energy is relative to hcp Y (ferromagnetic in r²SCAN+rVV10, unlike the real metal; the moments lower that metal by about 40 meV per Y atom), solid At₂ (a calculated form, as the solid has never been made) and Cl₂ molecules.", "The relaxed crystal is itself among the listed phases, one built by analogy with a form of Y₂ICl₂.", "No moments survive from a start with parallel spins.", "The band gap is indirect, from the zone-boundary point k = (1, 0, 0) to a point near k = (1, 0.42, 0). The least direct gap lies at a point near k = (0, 0.36, 0). Here k is in the reciprocal axes of the conventional cell.", "Spin–orbit coupling changes the gap by at most a third, and on average narrows the direct gaps by under a third of the least one, so the bands are taken not to be inverted by it.", "At its size, the gap in r²SCAN+rVV10 is typically 20 to 40% too narrow, by our tests, and can be under half the real one."]}, "run_times": {"relaxation_and_ground_state": ["The learned potential PET-MAD, first guess at the structure, which DFT may not use (10 atoms): 10 s on 4 vCPUs (AMD EPYC).", "Our DFT code, r²SCAN+rVV10 single point, 2 runs (10 atoms): 13 s (54 k-points) and 86 s (36 k-points, spin-polarised) on 4 vCPUs.", "Our DFT code, r²SCAN+rVV10 single point, 2 runs (10 atoms): 11 s (160 k-points) and 15 s (144 k-points) on 16 vCPUs (Intel Xeon).", "Our DFT code, r²SCAN+rVV10 relaxation (10 atoms, 81 k-points, 12 steps): 95 s on 16 vCPUs (Intel Xeon).", "Our DFT code, r²SCAN+rVV10 single point with band energies, 3 runs (10 atoms, 96 k-points): from 13 s (bands at 15 k-points) to 26 s (bands at 132 k-points) on 16 vCPUs (Intel Xeon), summing to 59 s.", "Our DFT code, r²SCAN+rVV10+SOC single point with band energies, 2 runs (10 atoms, 54 k-points): 47 s (bands at 13 k-points) and 6.9 min (with a search for the band edges over many further k-points) on 16 vCPUs (Intel Xeon).", "Together these used 3.0 vCPU-hours."]}}